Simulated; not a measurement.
{"formula": "La4Si2O7Se3", "space_group": "I4_1/amd", "property": "point defect", "of": {"defect": "P on Si's site"}, "method": {"name": "HSE06 supercell at one k-point, with the atoms held where r²SCAN left them after a search in PBEsol, and corrected for its size", "program": "VASP 6.6.1, with our DFT code for the band gap and the permittivities, and pydefect 0.10.1 for the correction"}, "notes": ["Charges from +1 to −1 were calculated, in a supercell of 64 atoms whose images lie 11.4 Å apart. There, at one mean-value k-point, away from Γ, VASP relaxed eleven defect structures with PBEsol, and then, with r²SCAN, the best at each charge that the defect held. A relaxation stops, often at its first step in the second functional, once it is predicted to gain under 4 meV more in the first or 8 meV in the second, and that gain is counted. One that runs out of steps may have up to 50 meV left. The size correction (after Kumagai and Oba) uses a static permittivity of 17.6 to 18.1 by axis.", "Only the nearest neighbours are listed, so longer bonds may be left out.", "The remaining notes are on the crystal's structure and ground state.", "The gap in r²SCAN is typically 20 to 30% too narrow, by our tests."], "caution": "Some of these results are doubtful; see the notes after them.", "structure": {"origin_choice": 2, "cell": {"a": 12.307, "c": 14.75}, "sites": [["La", "16g", 0.1719, 0.4219, 0.875], ["La", "16h", 0, 0.0094, 0.3343], ["Si", "16h", 0, 0.1266, 0.0944], ["O", "8e", 0, 0.25, 0.1376], ["O", "16h", 0, 0.0274, 0.1698], ["O", "32i", 0.1155, 0.1098, 0.0421], ["Se", "4a", 0, 0.75, 0.125], ["Se", "4b", 0, 0.25, 0.375], ["Se", "16f", 0.3529, 0, 0]], "relaxed_in": "r²SCAN", "starting_structure": "a calculated one from the Materials Project"}, "values": {"host_band_gap_eV": 3.33, "stable_charges": [1, -1], "transition_levels": [{"charges": "+1/-1", "above_valence_band_eV": 2.64, "below_conduction_band_eV": 0.69}]}, "ground_state": {"method": "r²SCAN", "program": "our DFT code", "energy_above_hull_meV_per_atom": 0, "magnetic_order": "none"}, "notes_on_the_results": {"notes": ["VASP then ran HSE06 on four of the defect's structures and on the perfect cell, with the atoms held. Those are the states that were stable in r²SCAN or might become so, and the hybrid hasn't tested any other charge. The valence-band top is the perfect cell's highest level, moved by r²SCAN's step from its k-point to the true top, and the gap of 3.3 eV is HSE06's by our DFT code.", "As the Fermi level rises through the gap, the defect's charge goes from +1 to −1. (+1/−1) lies 2.64 eV above the valence-band top and 0.69 eV below the conduction-band bottom. It takes more than one electron at once (negative U), and there the charge 0 lies 0.59 eV higher by a hydrogen-like estimate.", "Counting from the valence-band top, the study from r²SCAN's energies, in the same gap, has (+1/−1) at 2.54 eV.", "At a charge of +1, it has 4 O at 1.53 to 1.57 Å, where Si had 4 O at 1.64 Å. At a charge of −1, it has 3 O at 1.60 to 1.66 Å, where Si had 4 O at 1.64 Å (of which 1 O is now 3.32 Å away), and lies 1.2 Å off the site.", "Much of the conduction-band bottom lies on La, whose 4f levels r²SCAN misplaces, so the defect's levels are less sure than usual.", "HSE06 often makes so wide a gap too narrow, by a few tenths of an eV or, in the widest, by over 2 eV, so levels may lie further from one edge or both than is given, and one just inside the true gap may be missed."], "on_the_method": {"known_error": "Twenty donors' levels were 0.13 eV from measured ones on average, but the eight deeper than 0.1 eV were 0.3 off and the worst 1.2."}}, "run_times": {"this_property": ["Our DFT code, r²SCAN single point (64 atoms, 2×2×2 k-mesh): 23 s on 4 vCPUs (AMD EPYC).", "Our DFT code, HSE06 single point with band energies (64 atoms, 2×2×2 k-mesh, bands at 1 k-point): 14 min on 32 vCPUs (AMD EPYC).", "Our DFT code, r²SCAN single point with band energies (64 atoms, 16 k-points, bands at 4 k-points): 23 s on 16 vCPUs (AMD EPYC).", "Our DFT code, r²SCAN DFPT Γ-point phonons, permittivity and Born charges with their ground state (64 atoms, 16 k-points, further k-points of its own for the field's response): 5.2 min on 16 vCPUs (AMD EPYC).", "pydefect, finite-size charge corrections, 22 runs: 2 to 3 s each on 4 vCPUs (AMD EPYC), summing to 53 s.", "Its runs, timed or not, include those on the perfect crystal, and the semilocal search for the defect's structures."]}}